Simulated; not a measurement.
{"material": "amorphous SiO₂/largely crystalline HfO₂ with an oxide layer of 50% La and 50% Tm", "family": "dipole layers between amorphous silica and largely crystalline hafnia", "design": {"dopant": "La", "codopant": "Tm", "share": 50}, "added_cations_1e14_per_cm2": {"La": 3.63, "Tm": 3.63}, "method": "Learned potentials made this structure. NEP89 quenched the two films, and PET-MAD relaxed them, and then, with every mass set to 25 u, melted the middle of the stack at 5000 K, held it at 3200 K for 4.5 ps, cooled it to 1400 K in 9 ps and then to 100 K, and relaxed it. r²SCAN in our DFT code at 500 eV (PAW, Γ point, dipole correction) then relaxed it for up to 12 steps, towards 0.12 eV/Å. Atoms tagged 0 stayed where the potentials put them, and those tagged 2 moved as one body. The undoped stacks' and crystalline oxides' values were calculated beforehand in our DFT code, with the same PAW files. A threshold shift is the vacuum step of a blank, which is the same stack with a layer of HfO₂, less this stack's. The learned potential is poor for open 4f shells, so it melted Lu in place of Tm, and only the DFT relaxation tells the two apart. There Tm is trivalent, with its 4f electrons held in the core, so their levels are left out of the gap.", "check_against_measurements": "This method missed its check: for six elements, differences between mean shifts were 0.32 V off, where 0.25 was allowed and predicting no change gives 0.44. That supports a large change's direction, and not its size. The other quantities are unchecked. No measured shift was compared for Tm.", "limits": "There is no silicon channel, gate metal or fixed charge, and the layer was put at the interface by hand. The potentials have no explicit long-range electrostatics. PET-MAD's energies favour large dipoles more than r²SCAN's do, so it probably exaggerates differences between layers. The slab's free faces can set its gap. The melt's height is fixed by an assumed volume for each oxide, which the added thickness mostly repeats.", "note": "This is one small glass. Its step scatters from glass to glass by 0.6 to 1.2 V, depending on the layer, so only the mean of many is a prediction. A state's shares are as our DFT code divides it among the atoms, and another division would give other shares.", "caution": "Some of these results are doubtful; see the notes after them.", "zero_of_the_shifts": "The blank only adds HfO₂ to HfO₂, which should shift nothing, yet its vacuum step lies 0.26 ± 0.05 V from that of the stack with no layer, for an unknown cause. So the zero of these shifts is unsure by about that much, and those from the blank were mostly more negative than the measured ones.", "threshold_shift_of_all_cells_V": {"mean": -0.441, "standard_error": 0.075, "cells": 128, "mean_from_the_stack_with_no_layer": -0.177}, "r2SCAN": {"vacuum_step_hafnia_less_silica_eV": -1.068, "slab_gap_eV": 4.171, "highest_filled_state_shares": {"Si": 0.0, "O": 0.95, "Hf": 0.05, "Tm": 0.0, "La": 0.0}, "lowest_empty_state_shares": {"Si": 0.0, "O": 0.46, "Hf": 0.52, "Tm": 0.01, "La": 0.01}, "threshold_shift_V": -0.626, "largest_force_left_eV_per_angstrom": 0.12, "dopants": {"La": {"effective_coordination_number": 5.6, "oxygen_bond_angstrom": 2.425, "share_of_its_oxygens_on_Si": 0.61, "share_of_its_oxygens_on_Hf": 0.5}, "Tm": {"effective_coordination_number": 5.03, "oxygen_bond_angstrom": 2.195, "share_of_its_oxygens_on_Si": 0.5, "share_of_its_oxygens_on_Hf": 0.62}}, "Si_O_Si_bridges": 39, "oxygens_on_one_Si": 18, "O_O_bonds": 0}, "structure_from_the_learned_potentials": {"cell_angstrom": [10.5, 10.5, 29.0], "elements": "Si O O O O O Si O O O O O Si Si O Si O O O Si O O O Si O Si Si Si O O Si Si O Si Si Si O O O Si Si O Si O O Si O O O O O Si O Si O O O O Si O Si O Si O O O O O O O O O O O O O O O Hf Hf O O O O O Hf Hf Hf Hf O O O O O O O Hf O Hf Hf O Hf O Hf Hf O O O O O Hf O O O O O O Hf O O O Hf O O Hf Hf O Hf O O Hf O Hf Hf O Hf O O O O O O Hf Hf Tm O Tm O O O La O O O O O Tm La La La O O Tm O", "tags": "11011111001111111000010010000111011000100000100000101010101000101110011111122212122121211121221121222221222111211212211212111112221221221112221111111111111111111111", "positions_angstrom": [[0.629, 2.937, 13.837], [8.595, 8.044, 10.798], [5.498, 1.942, 7.583], [8.617, 1.662, 12.186], [0.689, 1.893, 12.578], [3.726, 7.579, 9.784], [2.455, 6.686, 9.278], [8.39, 9.311, 13.226], [8.62, 5.064, 6.484], [3.021, 6.167, 7.79], [10.175, 2.429, 15.086], [6.373, 4.532, 13.548], [5.143, 8.112, 10.267], [5.655, 3.807, 14.809], [10.195, 10.147, 11.481], [5.871, 7.948, 15.04], [8.061, 5.84, 12.008], [2.45, 4.68, 5.58], [6.457, 4.384, 7.812], [3.416, 8.642, 6.044], [3.221, 0.674, 7.223], [8.026, 5.965, 9.184], [1.993, 8.897, 6.84], [6.089, 3.212, 6.761], [8.398, 5.881, 14.715], [8.752, 9.887, 7.106], [2.376, 6.126, 6.275], [6.188, 8.374, 7.595], [5.011, 3.895, 5.758], [4.136, 1.251, 9.596], [9.346, 8.842, 12.018], [4.192, 0.411, 10.966], [9.232, 0.253, 5.806], [7.705, 6.676, 10.632], [7.339, 5.855, 13.494], [0.744, 7.982, 7.367], [3.233, 3.182, 7.576], [9.786, 8.64, 7.278], [1.129, 7.594, 8.9], [7.53, 5.58, 7.599], [8.826, 3.444, 6.385], [0.48, 1.343, 7.423], [0.002, 1.269, 5.864], [3.533, 9.895, 5.014], [1.999, 5.791, 10.533], [3.462, 3.5, 5.977], [7.404, 2.807, 5.913], [4.726, 8.61, 6.978], [8.807, 0.345, 8.425], [3.287, 2.171, 5.07], [8.135, 0.837, 15.725], [3.953, 1.818, 8.125], [4.825, 1.527, 16.613], [2.821, 0.724, 5.617], [1.928, 4.855, 16.571], [9.991, 2.781, 5.457], [4.848, 9.439, 11.146], [9.069, 2.975, 7.927], [10.006, 1.265, 11.519], [6.768, 6.92, 7.177], [9.789, 1.638, 8.484], [0.836, 6.633, 6.437], [9.704, 1.079, 15.94], [7.237, 9.408, 6.931], [2.693, 0.507, 11.543], [10.279, 1.842, 10.018], [6.34, 7.146, 13.706], [3.229, 7.18, 5.363], [1.272, 0.677, 5.103], [4.741, 2.55, 14.269], [4.586, 4.674, 15.686], [6.118, 8.717, 9.134], [3.369, 5.31, 20.313], [6.08, 8.201, 19.305], [8.922, 1.819, 20.309], [10.036, 5.373, 23.937], [1.979, 5.379, 23.976], [7.547, 3.631, 22.168], [3.362, 2.921, 16.315], [0.831, 0.123, 23.557], [3.617, 3.621, 18.192], [10.073, 3.622, 21.979], [1.98, 8.872, 23.976], [5.698, 5.509, 19.445], [4.781, 5.385, 23.918], [9.749, 0.118, 19.519], [3.411, 8.877, 22.442], [9.404, 3.656, 19.62], [2.583, 6.777, 15.918], [3.525, 8.805, 20.391], [4.782, 1.884, 23.92], [10.201, 8.995, 18.165], [10.073, 7.125, 21.98], [4.822, 7.129, 21.959], [3.03, 10.445, 14.153], [5.314, 0.509, 19.152], [8.664, 5.38, 22.464], [3.401, 6.699, 17.949], [8.664, 1.88, 22.464], [0.831, 7.125, 23.558], [7.549, 7.132, 22.168], [6.072, 0.133, 23.551], [4.781, 8.882, 23.916], [3.242, 1.571, 13.164], [0.833, 3.624, 23.559], [2.293, 0.125, 22.158], [4.821, 3.628, 21.963], [0.044, 10.249, 15.413], [8.869, 6.595, 17.754], [10.103, 1.125, 17.521], [6.074, 3.632, 23.551], [4.341, 7.768, 15.495], [8.708, 3.805, 17.782], [7.221, 5.382, 23.981], [3.531, 2.061, 20.392], [2.296, 3.628, 22.161], [10.036, 8.881, 23.936], [4.462, 7.096, 19.662], [6.435, 3.095, 18.937], [1.983, 1.874, 23.976], [7.841, 0.084, 18.572], [6.074, 7.132, 23.548], [3.233, 9.876, 17.946], [0.442, 6.999, 15.705], [1.304, 10.213, 17.341], [4.82, 3.636, 19.841], [1.278, 0.278, 19.378], [3.412, 1.877, 22.444], [7.224, 1.884, 23.986], [7.545, 0.134, 22.17], [2.125, 5.085, 18.682], [7.221, 8.884, 23.982], [3.412, 5.38, 22.444], [3.35, 0.175, 19.727], [2.293, 7.128, 22.157], [8.663, 8.883, 22.462], [8.741, 8.971, 20.357], [6.809, 3.356, 15.854], [0.722, 3.741, 19.024], [4.82, 0.13, 21.963], [10.041, 1.874, 23.932], [10.072, 0.121, 21.977], [9.647, 7.197, 19.493], [6.65, 9.903, 19.968], [1.41, 8.981, 14.039], [6.783, 7.493, 16.294], [4.079, 10.053, 16.01], [2.179, 1.336, 16.522], [5.951, 9.582, 14.89], [0.917, 6.574, 19.201], [8.961, 8.259, 16.072], [6.094, 6.95, 10.864], [0.252, 4.451, 13.518], [8.814, 5.461, 20.283], [5.007, 1.279, 12.089], [0.061, 7.901, 12.617], [1.119, 6.075, 12.412], [6.805, 5.32, 17.48], [7.032, 0.737, 13.507], [10.016, 4.878, 16.106], [2.336, 7.0, 13.847], [2.123, 8.806, 16.049], [6.775, 1.692, 17.432], [2.189, 2.928, 14.329]]}, "structure_after_r2SCAN": {"cell_angstrom": [10.5, 10.5, 29.0], "elements": "Si O O O O O Si O O O O O Si Si O Si O O O Si O O O Si O Si Si Si O O Si Si O Si Si Si O O O Si Si O Si O O Si O O O O O Si O Si O O O O Si O Si O Si O O O O O O O O O O O O O O O Hf Hf O O O O O Hf Hf Hf Hf O O O O O O O Hf O Hf Hf O Hf O Hf Hf O O O O O Hf O O O O O O Hf O O O Hf O O Hf Hf O Hf O O Hf O Hf Hf O Hf O O O O O O Hf Hf Tm O Tm O O O La O O O O O Tm La La La O O Tm O", "tags": "11011111001111111000010010000111011000100000100000101010101000101110011111122212122121211121221121222221222111211212211212111112221221221112221111111111111111111111", "positions_angstrom": [[0.487, 2.861, 13.721], [8.508, 8.002, 10.722], [5.498, 1.942, 7.583], [8.57, 1.629, 12.132], [0.665, 1.772, 12.502], [3.665, 7.607, 9.806], [2.435, 6.674, 9.27], [8.24, 9.264, 13.117], [8.62, 5.064, 6.484], [3.021, 6.167, 7.79], [10.027, 2.347, 14.94], [6.206, 4.518, 13.456], [5.114, 8.087, 10.257], [5.222, 4.028, 14.652], [10.101, 10.084, 11.394], [5.777, 7.917, 14.924], [7.99, 5.766, 11.943], [2.45, 4.68, 5.58], [6.457, 4.384, 7.812], [3.416, 8.642, 6.044], [3.221, 0.674, 7.223], [8.042, 5.918, 9.162], [1.993, 8.897, 6.84], [6.089, 3.212, 6.761], [8.303, 5.78, 14.61], [8.752, 9.887, 7.106], [2.376, 6.126, 6.275], [6.188, 8.374, 7.595], [5.011, 3.895, 5.758], [4.082, 1.221, 9.584], [9.233, 8.803, 11.949], [4.123, 0.341, 10.934], [9.232, 0.253, 5.806], [7.648, 6.619, 10.588], [7.233, 5.791, 13.411], [0.744, 7.982, 7.367], [3.233, 3.182, 7.576], [9.786, 8.64, 7.278], [1.119, 7.595, 8.898], [7.53, 5.58, 7.599], [8.826, 3.444, 6.385], [0.48, 1.343, 7.423], [0.002, 1.269, 5.864], [3.533, 9.895, 5.014], [1.958, 5.722, 10.466], [3.462, 3.5, 5.977], [7.404, 2.807, 5.913], [4.726, 8.61, 6.978], [8.807, 0.345, 8.425], [3.287, 2.171, 5.07], [7.885, 1.03, 15.534], [3.953, 1.818, 8.125], [4.656, 1.421, 16.468], [2.821, 0.724, 5.617], [1.723, 4.671, 16.447], [9.991, 2.781, 5.457], [4.896, 9.425, 11.154], [9.069, 2.975, 7.927], [9.94, 1.2, 11.466], [6.768, 6.92, 7.177], [9.789, 1.638, 8.484], [0.836, 6.633, 6.437], [9.471, 1.011, 15.762], [7.237, 9.408, 6.931], [2.617, 0.301, 11.487], [10.278, 1.841, 10.008], [6.261, 7.105, 13.595], [3.229, 7.18, 5.363], [1.272, 0.677, 5.103], [4.5, 2.628, 14.188], [3.965, 4.936, 15.149], [6.088, 8.71, 9.13], [3.05, 5.2, 20.158], [5.734, 8.072, 19.007], [8.656, 1.708, 20.135], [9.68, 5.282, 23.763], [1.623, 5.288, 23.802], [7.191, 3.54, 21.994], [3.173, 2.79, 16.178], [0.475, 0.032, 23.383], [3.462, 3.576, 18.018], [9.718, 3.532, 21.806], [1.624, 8.782, 23.802], [5.386, 5.439, 19.422], [4.425, 5.294, 23.744], [9.469, 0.024, 19.322], [3.056, 8.787, 22.268], [8.972, 3.556, 19.416], [2.522, 6.546, 15.668], [3.177, 8.701, 20.232], [4.426, 1.793, 23.746], [9.996, 8.863, 17.998], [9.717, 7.034, 21.806], [4.466, 7.039, 21.786], [2.975, 10.512, 14.122], [5.012, 0.413, 19.03], [8.308, 5.29, 22.29], [3.145, 6.56, 17.761], [8.308, 1.79, 22.29], [0.476, 7.035, 23.385], [7.194, 7.042, 21.995], [5.716, 0.042, 23.378], [4.425, 8.791, 23.742], [3.076, 1.57, 13.049], [0.477, 3.534, 23.385], [1.937, 0.034, 21.984], [4.465, 3.537, 21.79], [-0.196, 10.188, 15.218], [8.824, 6.428, 17.583], [9.858, 1.008, 17.341], [5.718, 3.541, 23.377], [4.255, 7.714, 15.413], [8.294, 3.587, 17.546], [6.865, 5.292, 23.807], [3.196, 1.994, 20.214], [1.94, 3.537, 21.988], [9.681, 8.79, 23.762], [4.102, 7.016, 19.513], [6.304, 2.998, 19.056], [1.627, 1.783, 23.802], [7.559, 0.04, 18.328], [5.718, 7.042, 23.375], [2.965, 9.752, 17.827], [0.386, 6.724, 15.495], [1.082, 10.09, 17.168], [4.575, 3.545, 19.715], [0.99, 0.183, 19.206], [3.057, 1.786, 22.27], [6.868, 1.793, 23.812], [7.19, 0.043, 21.996], [1.863, 4.961, 18.508], [6.865, 8.793, 23.808], [3.056, 5.289, 22.27], [3.05, 0.094, 19.594], [1.937, 7.037, 21.983], [8.308, 8.792, 22.289], [8.44, 8.87, 20.152], [6.088, 3.716, 15.99], [0.255, 3.798, 18.701], [4.464, 0.04, 21.789], [9.685, 1.784, 23.759], [9.716, 0.03, 21.803], [9.499, 7.117, 19.342], [6.384, 9.77, 19.67], [1.432, 8.993, 13.815], [6.734, 7.481, 16.152], [3.954, 9.936, 15.957], [1.962, 1.295, 16.473], [5.824, 9.537, 14.741], [0.777, 6.512, 19.162], [8.982, 8.017, 15.756], [6.033, 6.87, 10.779], [0.096, 4.342, 13.331], [8.472, 5.395, 20.059], [4.863, 1.306, 12.026], [-0.091, 7.862, 12.589], [0.972, 6.022, 12.324], [6.637, 5.49, 17.554], [6.868, 0.664, 13.351], [9.872, 4.666, 16.067], [2.269, 7.025, 13.613], [1.939, 8.722, 15.829], [6.594, 1.842, 17.287], [2.017, 2.869, 14.254]]}, "notes_on_the_results": {"known_limit": "Where our DFT code holds a lanthanide's 4f shell in the core, it uses pslibrary's PAW files with an added f projector. That projector was set by agreement with VASP, so a repeat in VASP isn't wholly independent. "}, "run_times": ["melt and quench of 2 cells with the learned potential PET-MAD, 64 runs (164 atoms): 2,121 to 5,505 s each on 4 vCPUs (AMD EPYC, Intel Xeon).", "r²SCAN relaxation in our DFT code, 128 runs (164 atoms): 119 to 1,366 s each on 16 vCPUs (AMD EPYC, Intel Xeon).", "HSE06 single point in our DFT code, 4 runs (164 atoms): 464 to 1,400 s each on 16 vCPUs (AMD EPYC, Intel Xeon)."]}